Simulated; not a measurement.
{"formula": "YAgW2O8", "space_group": "P2/c", "property": "orbital make-up of the electronic states", "method": {"name": "r²SCAN, with Löwdin's projections of the states", "program": "our DFT code", "known_error": "In our tests on 61 crystals, our DFT code and VASP agreed within 0.05 eV on a centre and 1 point on a share nine times in ten, but another choice of orbitals often changes a share by 10 to 60% of itself, and typically moves a centre by 0.1 eV, or by 0.3 for an early metal's d and 0.7 for a metal's p."}, "notes": ["Our DFT code projects the states on free atoms' orbitals, made orthogonal by Löwdin's method, and our own script averages over energy, so counts and shares are approximate.", "A shell's centre is the mean energy of the middle 80% of its filled states, over all its element's atoms, and its marks are the means around their 10% and 90% points. Its count includes its share of the bonds, so a formally empty shell has one too.", "What a shell has below the lowest energy that is counted, as in the 2s bands of N, O and F, is left out, so its count can be short.", "Energies are from the valence-band top, and states are counted down to −12 eV. A shell may have gaps between its marks, so its centre is a mean and needn't be a level. Weight in a distant band can pull a mark far out, and the centre too.", "The shares of the highest filled and the lowest empty state are means over any states that are degenerate with them. Those within 0.3 eV can differ, since a flatter band nearby can outweigh that state.", "The rest of the states lies in shells that aren't named, such as most elements' outer s, or in no orbital, as between the atoms. Most metals' empty p shells aren't projected on, so their neighbours' counts and shares take in part of that weight.", "The d shell of Y is wide enough to take in part of the neighbours' states, so its weight in the filled states can be too high.", "These states are calculated without spin–orbit coupling, which would split W 5d.", "The remaining notes are on the crystal's structure and ground state.", "r²SCAN puts Cu's and Ag's filled d levels too high, so such a compound's gap is typically 0.8 to 1.5 eV too narrow, and can close."], "structure": {"cell": {"a": 5.175, "b": 5.803, "c": 11.096, "beta": 113.39}, "sites": [["Ag", "2e", 0, 0.2076, 0.25], ["Y", "2f", 0.5, 0.7809, 0.25], ["W", "4g", 0.2597, 0.3188, 0.0094], ["O", "4g", 0.1349, 0.3917, 0.5932], ["O", "4g", 0.2492, 0.1105, 0.1241], ["O", "4g", 0.2879, 0.1309, 0.8873], ["O", "4g", 0.3814, 0.432, 0.3862]], "relaxed_in": "r²SCAN", "starting_structure": "a calculated one from the Materials Project"}, "values": {"filled_shells": {"Ag 4d": {"electrons_per_atom": 9.8, "centre_eV": -1.44, "lower_mark_eV": -3.7, "upper_mark_eV": -0.3}, "Y 4d": {"electrons_per_atom": 1.1, "centre_eV": -4.5, "lower_mark_eV": -6.4, "upper_mark_eV": -2.3}, "W 5d": {"electrons_per_atom": 3.1, "centre_eV": -5.44, "lower_mark_eV": -6.6, "upper_mark_eV": -3.0}, "O 2p": {"electrons_per_atom": 4.8, "centre_eV": -3.83, "lower_mark_eV": -6.2, "upper_mark_eV": -1.9}}, "shares_within_0.3_eV_of_the_valence_band_top_percent": {"Ag 4d": 60, "O 2p": 34, "W 5d": 4, "the rest": 3}, "shares_within_0.3_eV_of_the_conduction_band_bottom_percent": {"W 5d": 66, "O 2p": 21, "Y 4d": 5, "Ag 4d": 1, "the rest": 7}, "shares_of_the_highest_filled_state_percent": {"Ag 4d": 54, "O 2p": 40, "W 5d": 4, "the rest": 2}, "shares_of_the_lowest_empty_state_percent": {"W 5d": 69, "O 2p": 16, "Y 4d": 6, "the rest": 9}}, "ground_state": {"method": "r²SCAN", "program": "our DFT code", "energy_above_hull_meV_per_atom": 24, "magnetic_order": "none"}, "notes_on_the_results": {"notes": ["The remaining notes are on the crystal's structure and ground state.", "The crystal lies 24 meV per atom above another structure of this formula, one from the Materials Project in space group C2/m."]}, "run_times": {"this_property": ["Our DFT code, r²SCAN single point with density of states (24 atoms, 75 k-points, 660-point k-mesh for the density of states): 51 s on 16 vCPUs (AMD EPYC)."]}}